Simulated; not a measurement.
{"formula": "LiCd2InS4", "space_group": "I-42m", "property": "spin–orbit splittings at the band edges", "method": {"name": "r²SCAN with spin–orbit coupling", "program": "dft", "known_error": "In our tests on 11 semiconductors with no atom heavier than tellurium, r²SCAN's split-off energies were typically 5% under the measured ones (in Carrier and Wei, arXiv:cond-mat/0403409), while its gaps are usually too narrow, and its spin splittings have had only one test against measurement (Sakano et al., arXiv:1205.3005)."}, "notes": ["The bands, and so the gap, were made self-consistent with spin–orbit coupling, with no atom moved.", "The remaining notes are on the crystal's structure and ground state.", "The gap in r²SCAN is typically 20 to 30% too narrow, by our tests."], "values": {"r²SCAN_gap_without_the_coupling_eV": 2.15, "r²SCAN_gap_with_the_coupling_eV": 2.13, "valence_top_at": "Γ", "conduction_bottom_at": "Γ", "valence_split_off_energy_eV": 0.061, "valence_spin_splitting_meV": 0, "valence_spin_splitting_coefficient_α_eV_Å": "under 0.05", "conduction_spin_splitting_meV": 0, "conduction_spin_splitting_coefficient_α_eV_Å": "under 0.05"}, "structure": {"cell": {"a": 5.801, "c": 11.467}, "sites": [["Li", "2a", 0, 0, 0], ["Cd", "4d", 0, 0.5, 0.25], ["In", "2b", 0, 0, 0.5], ["S", "8i", 0.2481, 0.2481, 0.1191]], "relaxed_in": "r²SCAN", "starting_structure": "a calculated one from the Alexandria database"}, "ground_state": {"method": "r²SCAN", "program": "dft", "energy_above_hull_meV_per_atom": 2, "magnetic_order": "none"}, "notes_on_the_results": {"notes": ["Without the coupling, the valence edge at Γ has three levels within 36 meV. With it, the second pair of levels there lies 17 meV lower than the first, and the third 78 meV lower. That fits one threefold level which the crystal field has split, with a split-off energy of 61 meV, though the levels' orbitals weren't examined.", "Without the coupling, the conduction edge isn't a threefold level that lies clear of the other bands, so it gets no split-off energy.", "Spins at the valence edge: the band's two branches lie within 1 meV of each other. Near Γ they have no splitting that is linear in k, or one with a coefficient under 0.05 eV Å. The fit gives about 0.028, which is too small to be resolved here.", "Spins at the conduction edge: the band's two branches lie within 1 meV of each other. Near Γ they have no splitting that is linear in k, or one with a coefficient under 0.05 eV Å."]}, "run_times": {"this_property": ["r²SCAN+SOC single point with band energies (8 atoms, 75 k-points, with a search for the band edges over many further k-points): 22 s on 16 vCPUs (Intel Xeon)."]}}